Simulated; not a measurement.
{"formula": "Mg2Ni2Ga3", "space_group": "C2/m", "property": "electric field gradients and quadrupole couplings", "method": {"name": "r²SCAN", "program": "our DFT code", "known_error": "In our tests on 74 crystals, 83 quadrupole couplings of various elements lay typically 10% from the measured ones, and within 25% four times in five, though small ones can be far off."}, "notes": ["The gradients are for atoms at rest. Vzz is the tensor's principal value of largest size. A coupling is the size of eQVzz/h, for the isotope's tabulated quadrupole moment Q (Stone, IAEA, INDC(NDS)-0833, 2021). A site's number counts its element's sites in the structure's order.", "The gradient at Ni is less sure than the known error says. In our repeats of gradients over 0.3 × 10²¹ V/m² that passed our other checks, our DFT code's and VASP's sizes differed by over a quarter at 17 of 48 sites of Ni and 12 of 44 of Ir, against 4% of all others."], "caution": "Some of these results are doubtful; see the notes after them.", "values": {"sites": {"Mg": {"Vzz_1e21_V_per_m2": -1.45, "asymmetry": 0.28, "isotope": "25Mg", "quadrupole_coupling_size_MHz": 6.96, "highest_NQR_line_MHz": 2.06}, "Ni": {"Vzz_1e21_V_per_m2": -3.27, "asymmetry": 0.29, "isotope": "61Ni", "quadrupole_coupling_size_MHz": 12.8, "highest_NQR_line_MHz": 6.49}, "Ga1": {"Vzz_1e21_V_per_m2": 13.6, "asymmetry": 0.97, "Vzz_axis": "at 89° to its shortest bond (to Ni)", "isotope": "69Ga", "quadrupole_coupling_size_MHz": 56.2, "highest_NQR_line_MHz": 32.2}, "Ga2": {"Vzz_1e21_V_per_m2": 6.71, "asymmetry": 0.68, "Vzz_axis": "at 70° to its shortest bond (to Ni)", "isotope": "69Ga", "quadrupole_coupling_size_MHz": 27.7, "highest_NQR_line_MHz": 14.9}}}, "structure": {"cell": {"a": 9.199, "b": 3.896, "c": 6.488, "beta": 113.66}, "sites": [["Mg", "4i", 0.3474, 0, 0.2095], ["Ni", "4i", 0.374, 0, 0.8012], ["Ga", "2a", 0, 0, 0], ["Ga", "4i", 0.1377, 0, 0.4529]], "relaxed_in": "r²SCAN", "starting_structure": "a calculated one from the Open Quantum Materials Database"}, "ground_state": {"method": "r²SCAN", "program": "our DFT code", "energy_above_hull_meV_per_atom": 0, "magnetic_order": "none"}, "notes_on_the_results": {"notes": ["By Löwdin's projections, Ga1's p orbital along the axis of Vzz holds 0.86 electrons, and the two across it 0.99 each on average; Ga2's p orbital along the axis of Vzz holds 0.82 electrons, and the two across it 0.94 each on average. These counts move charge from anions to cations, so they compare only between sites with like neighbours, and to about 0.03 electron. In our tests an imbalance of under 0.2 electron followed the gradient poorly.", "At Mg and Ni, a coarser mesh of k-points may change the gradient by up to a quarter, or by 0.04 × 10²¹ V/m² where it is small.", "Where the asymmetry is near 1, Vzz's sign and axis say little."]}, "run_times": {"this_property": ["Our DFT code, r²SCAN single point with electric field gradients, 2 runs (7 atoms): 19 s (1,920 k-points) and 33 s (3,900 k-points) on 16 vCPUs (AMD EPYC).", "Our DFT code, r²SCAN single point (7 atoms, 864 k-points): 13 s on 16 vCPUs (AMD EPYC).", "Together these used 17 vCPU-minutes."]}}